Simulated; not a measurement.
{"formula": "Ag6CrSiO8", "space_group": "I4_1/amd", "property": "dielectric response", "method": {"name": "r²SCAN perturbation theory, at 0 K", "program": "dft", "known_error": "In our tests against measurements, in r²SCAN, electronic permittivities were typically 5% off (81 crystals)."}, "notes": ["HSE06, or a U, can also open a gap in a crystal that is really a metal, and an insulator's response then doesn't apply to it."], "caution": "Some of these results are doubtful; see the notes after them.", "values": {"static_permittivity": null, "electronic_permittivity": null, "ionic_permittivity": null, "refractive_index": null, "principal_refractive_indices": null, "birefringence": null, "reflectance_below_the_gap": null, "electronic_polarisability_Å3_per_formula_unit": null, "static_permittivity_tensor": null, "electronic_permittivity_tensor": null, "born_charges_e": null, "infrared_active_frequencies_cm-1": null, "permittivity_that_each_adds": null, "other_optical_frequencies_cm-1": null, "highest_polar_longitudinal_frequency_cm-1": null}, "structure": {"origin_choice": 2, "cell": {"a": 6.952, "c": 18.215}, "sites": [["Ag", "8e", 0, 0.25, 0.1386], ["Ag", "16f", 0.2927, 0, 0], ["Cr", "4a", 0, 0.75, 0.125], ["Si", "4b", 0, 0.25, 0.375], ["O", "16h", 0, 0.0544, 0.9261], ["O", "16h", 0, 0.0562, 0.3234]], "relaxed_in": "r²SCAN", "starting_structure": "a calculated one from the Materials Project"}, "ground_state": {"method": "r²SCAN", "program": "dft", "energy_above_hull_meV_per_atom": 0, "magnetic_order": "none"}, "notes_on_the_results": {"notes": ["No permittivity is given. In r²SCAN the crystal has no gap, so it screens a steady field completely.", "The crystal has no gap in r²SCAN, and a separate run found one of 0.68 eV in HSE06.", "The remaining notes are on the crystal's structure and ground state.", "The ground state's bands, in r²SCAN, touch or overlap only slightly, and that functional can close a real gap."]}}